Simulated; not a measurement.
{"series": "Wet etching by H₂O₂, keeping its O–O bond, with 3 further water molecules: Si(OH)–NHSiH₃, with OH or NHSiH₃ on the centre", "what_changes": "the number of NHSiH₃ groups on the centre", "about": "These values are gathered from the members' own records, and the series may have further members that aren't given here. A pair of members is compared in the methods that have both. The methods disagree on it if two put it in opposite orders, each by more than any stated margin, and it's otherwise too close to tell if one is within that margin. Signs are counted likewise. A percentage is null where the mean size is within the margin. Agreement between methods doesn't show that they're right.", "quantities": [{"quantity": "the free-energy barrier at 25 °C, in kJ/mol, as the largest rise from the separate reactants, their complex or an intermediate", "methods_and_checks": ["Each cluster is a free molecule, whose name gives the bond that breaks after a dash, or as atoms 1 and 2 of its SMILES, and one step's rate isn't a film's etch rate. The functionals' values are def2-TZVPD single points by PySCF 2.15.1, in SMD water unless another continuum is named, on B3LYP-D4's structures, which a learned potential proposed, and with B3LYP-D4's vibrations. Any CCSD(T) is Psi4 1.11's DLPNO, with MP2's correction to the basis limit and ωB97M-V's solvation. The separate reactants are the cluster alone, and the etchant with its waters, each at 1 mol/L but for water, which is pure. Every method's barrier is along the path whose top is the lowest found by ωB97M-V, though it may start from a minimum beside that path, and every method's highest free energy is on that same path, which needn't be the lowest by the other methods. These calculations missed their check against measurements. ωB97M-V's barriers are 13 kJ/mol (17%) off on average for molecules in water, and order 49 of 53 clearly different pairs rightly, but its differences are about as far off as the measured ones are large. Against films' etch rates it's 27 kJ/mol (30%) off for Si, Ge and their compounds, and 44 (54%) too low for metals' oxides. It orders only 24 of 35 clear pairs of films rightly, and wrongly makes nitride faster than silica in dilute HF, and Ge slower than Si in H₂O₂."], "members": [{"member": "Si(OH)₃–NHSiH₃", "note": "Associative.", "ωB97M-V": 90.4, "PBE0-D3(BJ)": 84.2, "r²SCAN-D4": 73.3, "LC-ωPBE-D3(BJ)": 89.3, "ωB97M-V in C-PCM": 94.4}, {"member": "Si(NHSiH₃)₂(OH)–NHSiH₃", "note": "Associative.", "ωB97M-V": 95.2, "PBE0-D3(BJ)": 92.8, "r²SCAN-D4": 83.0, "LC-ωPBE-D3(BJ)": 96.6, "ωB97M-V in C-PCM": 96.5}], "agreement": {"margin": 4.0, "all methods": {"on_each_member's_sign": {"agree": 2, "disagree": 0}, "on_each_pair's_order": {"agree": 0, "disagree": 0, "too_close_to_tell": 1}}, "PBE0-D3(BJ) against ωB97M-V": {"on_each_member's_sign": {"agree": 2, "disagree": 0}, "on_each_pair's_order": {"agree": 1, "disagree": 0}, "mean_difference": -4.3, "mean_absolute_difference_as_percent_of_the_mean_size": 4.6, "mean_absolute_difference_in_changes_between_members_as_percent_of_their_mean_size": 79.2}, "r²SCAN-D4 against ωB97M-V": {"on_each_member's_sign": {"agree": 2, "disagree": 0}, "on_each_pair's_order": {"agree": 1, "disagree": 0}, "mean_difference": -14.7, "mean_absolute_difference_as_percent_of_the_mean_size": 15.8, "mean_absolute_difference_in_changes_between_members_as_percent_of_their_mean_size": 102.1}, "LC-ωPBE-D3(BJ) against ωB97M-V": {"on_each_member's_sign": {"agree": 2, "disagree": 0}, "on_each_pair's_order": {"agree": 1, "disagree": 0}, "mean_difference": 0.15, "mean_absolute_difference_as_percent_of_the_mean_size": 1.3, "mean_absolute_difference_in_changes_between_members_as_percent_of_their_mean_size": 52.1}, "ωB97M-V in C-PCM against ωB97M-V": {"on_each_member's_sign": {"agree": 2, "disagree": 0}, "on_each_pair's_order": {"agree": 0, "disagree": 0, "too_close_to_tell": 1}, "mean_difference": 2.65, "mean_absolute_difference_as_percent_of_the_mean_size": 2.9, "mean_absolute_difference_in_changes_between_members_as_percent_of_their_mean_size": 56.3}}}, {"quantity": "the path's highest free energy above the separate reactants at 25 °C, in kJ/mol", "methods_and_checks": ["Each cluster is a free molecule, whose name gives the bond that breaks after a dash, or as atoms 1 and 2 of its SMILES, and one step's rate isn't a film's etch rate. The functionals' values are def2-TZVPD single points by PySCF 2.15.1, in SMD water unless another continuum is named, on B3LYP-D4's structures, which a learned potential proposed, and with B3LYP-D4's vibrations. Any CCSD(T) is Psi4 1.11's DLPNO, with MP2's correction to the basis limit and ωB97M-V's solvation. The separate reactants are the cluster alone, and the etchant with its waters, each at 1 mol/L but for water, which is pure. Every method's barrier is along the path whose top is the lowest found by ωB97M-V, though it may start from a minimum beside that path, and every method's highest free energy is on that same path, which needn't be the lowest by the other methods. These calculations missed their check against measurements. ωB97M-V's barriers are 13 kJ/mol (17%) off on average for molecules in water, and order 49 of 53 clearly different pairs rightly, but its differences are about as far off as the measured ones are large. Against films' etch rates it's 27 kJ/mol (30%) off for Si, Ge and their compounds, and 44 (54%) too low for metals' oxides. It orders only 24 of 35 clear pairs of films rightly, and wrongly makes nitride faster than silica in dilute HF, and Ge slower than Si in H₂O₂."], "members": [{"member": "Si(OH)₃–NHSiH₃", "ωB97M-V": 90.4, "PBE0-D3(BJ)": 84.2, "r²SCAN-D4": 73.3, "LC-ωPBE-D3(BJ)": 89.3, "ωB97M-V in C-PCM": 94.4}, {"member": "Si(NHSiH₃)₂(OH)–NHSiH₃", "ωB97M-V": 95.2, "PBE0-D3(BJ)": 92.8, "r²SCAN-D4": 83.0, "LC-ωPBE-D3(BJ)": 96.6, "ωB97M-V in C-PCM": 96.5}], "agreement": {"margin": 4.0, "all methods": {"on_each_member's_sign": {"agree": 2, "disagree": 0}, "on_each_pair's_order": {"agree": 0, "disagree": 0, "too_close_to_tell": 1}}, "PBE0-D3(BJ) against ωB97M-V": {"on_each_member's_sign": {"agree": 2, "disagree": 0}, "on_each_pair's_order": {"agree": 1, "disagree": 0}, "mean_difference": -4.3, "mean_absolute_difference_as_percent_of_the_mean_size": 4.6, "mean_absolute_difference_in_changes_between_members_as_percent_of_their_mean_size": 79.2}, "r²SCAN-D4 against ωB97M-V": {"on_each_member's_sign": {"agree": 2, "disagree": 0}, "on_each_pair's_order": {"agree": 1, "disagree": 0}, "mean_difference": -14.7, "mean_absolute_difference_as_percent_of_the_mean_size": 15.8, "mean_absolute_difference_in_changes_between_members_as_percent_of_their_mean_size": 102.1}, "LC-ωPBE-D3(BJ) against ωB97M-V": {"on_each_member's_sign": {"agree": 2, "disagree": 0}, "on_each_pair's_order": {"agree": 1, "disagree": 0}, "mean_difference": 0.15, "mean_absolute_difference_as_percent_of_the_mean_size": 1.3, "mean_absolute_difference_in_changes_between_members_as_percent_of_their_mean_size": 52.1}, "ωB97M-V in C-PCM against ωB97M-V": {"on_each_member's_sign": {"agree": 2, "disagree": 0}, "on_each_pair's_order": {"agree": 0, "disagree": 0, "too_close_to_tell": 1}, "mean_difference": 2.65, "mean_absolute_difference_as_percent_of_the_mean_size": 2.9, "mean_absolute_difference_in_changes_between_members_as_percent_of_their_mean_size": 56.3}}}, {"quantity": "the free energy of the whole reaction with the neutral reagent, between separate molecules with no explicit water at 25 °C, in kJ/mol", "methods_and_checks": ["Each cluster is a free molecule, whose name gives the bond that breaks after a dash, or as atoms 1 and 2 of its SMILES, and one step's rate isn't a film's etch rate. The functionals' values are def2-TZVPD single points by PySCF 2.15.1, in SMD water unless another continuum is named, on B3LYP-D4's structures, which a learned potential proposed, and with B3LYP-D4's vibrations. Any CCSD(T) is Psi4 1.11's DLPNO, with MP2's correction to the basis limit and ωB97M-V's solvation. The separate reactants are the cluster alone, and the etchant with its waters, each at 1 mol/L but for water, which is pure.", "Against eight measured equilibria, ωB97M-V's net reactions are 28 kJ/mol (109%) too favourable for the four in which HF replaces a borate's OH, and 6 (47%) off on average for the rest."], "members": [{"member": "Si(OH)₃–NHSiH₃", "ωB97M-V": -13.7, "PBE0-D3(BJ)": -10.0, "r²SCAN-D4": -18.6, "LC-ωPBE-D3(BJ)": -7.4, "CCSD(T)": -13.6, "ωB97M-V in C-PCM": -18.7}, {"member": "Si(NHSiH₃)₂(OH)–NHSiH₃", "ωB97M-V": -16.9, "PBE0-D3(BJ)": -10.7, "r²SCAN-D4": -22.4, "LC-ωPBE-D3(BJ)": -7.0, "CCSD(T)": -17.7, "ωB97M-V in C-PCM": -21.4}], "agreement": {"margin": 4.0, "all methods": {"on_each_member's_sign": {"agree": 2, "disagree": 0}, "on_each_pair's_order": {"agree": 0, "disagree": 0, "too_close_to_tell": 1}}, "PBE0-D3(BJ) against ωB97M-V": {"on_each_member's_sign": {"agree": 2, "disagree": 0}, "on_each_pair's_order": {"agree": 0, "disagree": 0, "too_close_to_tell": 1}, "mean_difference": 4.95, "mean_absolute_difference_as_percent_of_the_mean_size": 32.4, "mean_absolute_difference_in_changes_between_members_as_percent_of_their_mean_size": null}, "r²SCAN-D4 against ωB97M-V": {"on_each_member's_sign": {"agree": 2, "disagree": 0}, "on_each_pair's_order": {"agree": 0, "disagree": 0, "too_close_to_tell": 1}, "mean_difference": -5.2, "mean_absolute_difference_as_percent_of_the_mean_size": 34.0, "mean_absolute_difference_in_changes_between_members_as_percent_of_their_mean_size": null}, "LC-ωPBE-D3(BJ) against ωB97M-V": {"on_each_member's_sign": {"agree": 2, "disagree": 0}, "on_each_pair's_order": {"agree": 0, "disagree": 0, "too_close_to_tell": 1}, "mean_difference": 8.1, "mean_absolute_difference_as_percent_of_the_mean_size": 52.9, "mean_absolute_difference_in_changes_between_members_as_percent_of_their_mean_size": null}, "CCSD(T) against ωB97M-V": {"on_each_member's_sign": {"agree": 2, "disagree": 0}, "on_each_pair's_order": {"agree": 0, "disagree": 0, "too_close_to_tell": 1}, "mean_difference": -0.35, "mean_absolute_difference_as_percent_of_the_mean_size": 2.9, "mean_absolute_difference_in_changes_between_members_as_percent_of_their_mean_size": null}, "ωB97M-V in C-PCM against ωB97M-V": {"on_each_member's_sign": {"agree": 2, "disagree": 0}, "on_each_pair's_order": {"agree": 0, "disagree": 0, "too_close_to_tell": 1}, "mean_difference": -4.75, "mean_absolute_difference_as_percent_of_the_mean_size": 31.0, "mean_absolute_difference_in_changes_between_members_as_percent_of_their_mean_size": null}}}]}